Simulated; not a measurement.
{"formula": "BiNiTe", "space_group": "P3m1", "property": "orbital make-up of the electronic states", "method": {"name": "r²SCAN+rVV10, with Löwdin's projections of the states", "program": "our DFT code", "known_error": "In our tests on 61 crystals, our DFT code and VASP agreed within 0.05 eV on a centre and 1 point on a share nine times in ten, but another choice of orbitals often changes a share by 10 to 60% of itself, and typically moves a centre by 0.1 eV, or by 0.3 for an early metal's d and 0.7 for a metal's p."}, "notes": ["Our DFT code projects the states on free atoms' orbitals, made orthogonal by Löwdin's method, and our own script averages over energy, so counts and shares are approximate.", "A shell's centre is the mean energy of the middle 80% of its filled states, over all its element's atoms, and its marks are the means around their 10% and 90% points. Its count includes its share of the bonds, so a formally empty shell has one too.", "Energies are from the Fermi level, and states are counted down to −12 eV, or −17 for Bi 6s, Bi 6p, Te 5s and Te 5p. A shell may have gaps between its marks, so its centre is a mean and needn't be a level. Weight in a distant band can pull a mark far out, and the centre too.", "Densities of states are of both spins, and are converged to about 5%, except beside narrow peaks and in dips. Those at the Fermi level are averaged over about 0.1 eV, so beside a steep edge they take in its tail.", "The rest of the states lies in shells that aren't named, such as most elements' outer s, or in no orbital, as between the atoms. Most metals' empty p shells aren't projected on, so their neighbours' counts and shares take in part of that weight.", "These states are calculated without spin–orbit coupling, which would split Bi 6p and Te 5p."], "structure": {"cell": {"a": 3.913, "c": 5.333}, "sites": [["Bi", "1a", 0, 0, 0], ["Ni", "1b", "1/3", "2/3", 0.264], ["Te", "1c", "2/3", "1/3", 0.4791]], "relaxed_in": "r²SCAN+rVV10", "starting_structure": "a calculated one from the Alexandria database"}, "values": {"filled_shells": {"Bi 6s": {"electrons_per_atom": 1.9, "centre_eV": -10.94, "lower_mark_eV": -12.6, "upper_mark_eV": -6.6}, "Bi 6p": {"electrons_per_atom": 3.1, "centre_eV": -3.0, "lower_mark_eV": -6.6, "upper_mark_eV": -0.7}, "Ni 3d": {"electrons_per_atom": 8.9, "centre_eV": -2.11, "lower_mark_eV": -3.6, "upper_mark_eV": -1.1}, "Te 5s": {"electrons_per_atom": 1.9, "centre_eV": -11.77, "lower_mark_eV": -13.1, "upper_mark_eV": -7.4}, "Te 5p": {"electrons_per_atom": 4.3, "centre_eV": -3.58, "lower_mark_eV": -5.8, "upper_mark_eV": -0.8}}, "states_at_the_fermi_level_per_eV_per_atom": 0.38, "mean_states_per_eV_per_atom_in_ranges_from_the_fermi_level": {"−1.5 to 0 eV": 0.73, "−0.3 to 0 eV": 0.44, "0 to 0.3 eV": 0.37, "0 to 1.5 eV": 0.42}, "shares_at_the_fermi_level_percent": {"Te 5p": 38, "Bi 6p": 30, "Ni 3d": 24, "Bi 6s": 2, "Te 5s": 2, "the rest": 5}, "states_at_the_fermi_level_per_eV_per_atom_of_its_element": {"Bi 6s": 0.02, "Bi 6p": 0.34, "Ni 3d": 0.28, "Te 5s": 0.018, "Te 5p": 0.43}}, "ground_state": {"method": "r²SCAN+rVV10", "program": "our DFT code", "energy_above_hull_meV_per_atom": 0, "magnetic_order": "none"}, "notes_on_the_results": {"notes": ["Within 1.5 eV of the Fermi level the density of states, per eV and atom and averaged over about 0.1 eV, is highest (1.74) at the lower end of that range. Within 1.5 eV of the Fermi level it is lowest (0.35) at +0.30 eV."]}, "run_times": {"this_property": ["Our DFT code, r²SCAN+rVV10 single point with density of states (3 atoms, 847 k-points, 4,332-point k-mesh for the density of states): 40 s on 4 vCPUs (AMD EPYC)."]}}